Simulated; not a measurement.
{"formula": "Fe2Ga", "space_group": "P6_3/mmc", "property": "Bader charges", "method": {"name": "r²SCAN, with Bader's analysis of the density", "program": "our DFT code", "known_error": "In our tests on over 100 crystals, our DFT code's and VASP's mean charges of an element differed by 0.01 e in the median, and by about 0.3 e at most, in perchlorates, where our DFT code's match a calculation with all the electrons."}, "notes": ["Sites are numbered by element in the order of the structure's list, and are given only where an element's atoms differ by 0.05 e or more.", "A Bader charge is not an oxidation state: in a salt it's usually smaller, and in an alloy it also counts how the atoms share the space.", "Our own script averages the atoms' charges, and gives any maximum of the density on a bond between two like atoms of a non-metal or metalloid to those atoms.", "Electrons between the atoms, as in an electride, count as an atom's unless the density has a maximum there.", "The remaining notes are on the crystal's structure and ground state.", "r²SCAN puts the magnetic metals Cr, Fe and Co too low in energy beside many of their compounds, so one that has been made can seem unstable, most of all where that element is among its competing phases.", "r²SCAN can give a metal moments that are too large, or that the real one lacks, and can choose the wrong order."], "caution": "The crystal's structure or ground state is in some doubt; see the notes after the results.", "structure": {"cell": {"a": 4.191, "c": 4.968}, "sites": [["Fe", "2a", 0, 0, 0], ["Fe", "2c", "1/3", "2/3", 0.25], ["Ga", "2d", "1/3", "2/3", 0.75]], "relaxed_in": "r²SCAN", "starting_structure": "a calculated one from the Alexandria database"}, "values": {"mean_charges_e": {"Fe": 0.08, "Ga": -0.16}, "charges_of_unlike_sites_e": {"Fe1": 0.14, "Fe2": 0.02}, "mean_basin_volumes_Å3": {"Fe": 12.1, "Ga": 13.6}}, "ground_state": {"method": "r²SCAN", "program": "our DFT code", "energy_above_hull_meV_per_atom": 92, "magnetic_order": "ferromagnetic", "kind_of_order_is_decided_in_this_method": false}, "notes_on_the_results": {"notes": ["The remaining notes are on the crystal's structure and ground state.", "The search of magnetic orders also led to another form, with space group Cmcm and 12.66 Å³ per atom, which is 11 meV per atom lower.", "Another structure of this formula, one from Alexandria in space group Pnma, lies 66 meV per atom below the crystal.", "The magnetic order is undecided, since the lowest states are too close to rank with confidence."]}, "run_times": {"this_property": ["Our DFT code, r²SCAN single point with Bader charges (6 atoms, 1,440 k-points, spin-polarised): 82 s on 4 vCPUs (Intel Xeon)."]}}